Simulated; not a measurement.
{"formula": "Y2AgZn7", "space_group": "P-4m2", "property": "orbital make-up of the electronic states", "method": {"name": "r²SCAN, with Löwdin's projections of the states", "program": "our DFT code", "known_error": "In our tests on 61 crystals, our DFT code and VASP agreed within 0.05 eV on a centre and 1 point on a share nine times in ten, but another choice of orbitals often changes a share by 10 to 60% of itself, and typically moves a centre by 0.1 eV, or by 0.3 for an early metal's d and 0.7 for a metal's p."}, "notes": ["Our DFT code projects the states on free atoms' orbitals, made orthogonal by Löwdin's method, and our own script averages over energy, so counts and shares are approximate.", "A shell's centre is the mean energy of the middle 80% of its filled states, over all its element's atoms, and its marks are the means around their 10% and 90% points. Its count includes its share of the bonds, so a formally empty shell has one too.", "In our tests against measurement (in arXiv:1505.05245 and arXiv:2007.11150), r²SCAN put the d states of Zn and Cd 1.6 to 3.2 eV too high.", "Energies are from the Fermi level, and states are counted down to −12 eV, or −17 for Y 4d and Zn 3d. A shell may have gaps between its marks, so its centre is a mean and needn't be a level. Weight in a distant band can pull a mark far out, and the centre too.", "Densities of states are of both spins, and are converged to about 5%, except beside narrow peaks and in dips. Those at the Fermi level are averaged over about 0.1 eV, so beside a steep edge they take in its tail.", "The d shell of Y is wide enough to take in part of the neighbours' states, so its weight in the filled states and at the Fermi level can be too high."], "caution": "Some of these results are doubtful; see the notes after them.", "values": {"filled_shells": {"Y 4d": {"electrons_per_atom": 2.6, "centre_eV": -1.91, "lower_mark_eV": -6.1, "upper_mark_eV": -0.2}, "Ag 4d": {"electrons_per_atom": 9.8, "centre_eV": -5.17, "lower_mark_eV": -6.5, "upper_mark_eV": -4.3}, "Zn 3d": {"electrons_per_atom": 10.0, "centre_eV": -7.45, "lower_mark_eV": -8.0, "upper_mark_eV": -6.8}}, "states_at_the_fermi_level_per_eV_per_atom": 0.49, "mean_states_per_eV_per_atom_in_ranges_from_the_fermi_level": {"−1.5 to 0 eV": 0.46, "−0.3 to 0 eV": 0.5, "0 to 0.3 eV": 0.53, "0 to 1.5 eV": 0.36}, "shares_at_the_fermi_level_percent": {"Y 4d": 51, "Zn 3d": 1, "Ag 4d": 1, "the rest": 46}, "states_at_the_fermi_level_per_eV_per_atom_of_its_element": {"Y 4d": 1.27, "Ag 4d": 0.053, "Zn 3d": 0.01}}, "structure": {"cell": {"a": 4.115, "c": 10.683}, "sites": [["Y", "2g", 0, 0.5, 0.2593], ["Ag", "1a", 0, 0, 0], ["Zn", "1b", 0.5, 0.5, 0], ["Zn", "1c", 0.5, 0.5, 0.5], ["Zn", "1d", 0, 0, 0.5], ["Zn", "2g", 0, 0.5, 0.6308], ["Zn", "2g", 0, 0.5, 0.8558]], "relaxed_in": "r²SCAN", "starting_structure": "a calculated one from the Alexandria database"}, "ground_state": {"method": "r²SCAN", "program": "our DFT code", "energy_above_hull_meV_per_atom": 34, "magnetic_order": "none"}, "notes_on_the_results": {"notes": ["Within 1.5 eV of the Fermi level the density of states, per eV and atom and averaged over about 0.1 eV, is highest (0.53) at +0.10 eV. It stays above half of that from −2.18 to +1.08 eV, which reaches beyond those 1.5 eV. Within 1.5 eV of the Fermi level it is lowest (0.20) at +1.45 eV.", "The rest of the states lies in shells that aren't named, such as most elements' outer s, or in no orbital, as between the atoms. At the Fermi level it is so large that the named shells are a poor description. Most metals' empty p shells aren't projected on, so their neighbours' counts and shares take in part of that weight."]}, "run_times": {"this_property": ["Our DFT code, r²SCAN single point with density of states (10 atoms, 324 k-points, 1,536-point k-mesh for the density of states): 30 s on 16 vCPUs (AMD EPYC)."]}}